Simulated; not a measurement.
{"formula": "In2GeSe", "space_group": "I-42d", "property": "point defect", "of": {"defect": "B on Ge's site"}, "method": {"name": "HSE06 supercell at one k-point, with the atoms held where r²SCAN+rVV10 left them after a search in PBEsol, and corrected for its size", "program": "VASP 6.6.1, with our DFT code for the band gap and the permittivities, and pydefect 0.10.1 for the correction", "known_error": "Only two deep acceptors' levels were checked, which were 0.06 and 0.13 eV deeper than measured."}, "notes": ["Charges from +1 to −1 were calculated, in a supercell of 48 atoms whose images lie 11.5 Å apart. There, at one mean-value k-point, away from Γ, VASP relaxed seven defect structures with PBEsol, and then, with r²SCAN+rVV10, the best at each charge that the defect held. A relaxation stops, often at its first step in the second functional, once it is predicted to gain under 4 meV more in the first or 8 meV in the second, and that gain is counted. One that runs out of steps may have up to 50 meV left. The size correction (after Kumagai and Oba) uses a static permittivity of 15.5 to 17.1 by axis, from our DFT code's perturbation theory with r²SCAN. That functional gives this crystal a direct gap of only 0.24 eV, so the permittivity is a rough one, from a coarse k-mesh that avoids the points of high symmetry.", "Only the nearest neighbours are listed, so longer bonds may be left out.", "A shallow level's depth isn't the hybrid's own, since the model takes its mass and permittivity from the study in r²SCAN."], "caution": "Some of these results are doubtful; see the notes after them.", "structure": {"cell": {"a": 6.122, "c": 12.458}, "sites": [["In", "8d", 0.2283, 0.25, 0.125], ["Ge", "4a", 0, 0, 0], ["Se", "4b", 0, 0, 0.5]], "relaxed_in": "r²SCAN+rVV10", "starting_structure": "a calculated one from the Alexandria database"}, "values": {"host_band_gap_eV": 0.49, "stable_charges": [0, -1], "transition_levels": [{"charges": "0/-1", "above_valence_band_eV": 0.04, "below_conduction_band_eV": 0.45, "kind": "shallow acceptor"}]}, "ground_state": {"method": "r²SCAN+rVV10", "program": "our DFT code", "energy_above_hull_meV_per_atom": 15, "magnetic_order": "none"}, "notes_on_the_results": {"notes": ["VASP then ran HSE06 on two of the defect's structures and on the perfect cell, with the atoms held. Those are the states that were stable in r²SCAN or might become so, and the hybrid hasn't tested any other charge. The valence-band top is the perfect cell's highest level, moved by r²SCAN's step from its k-point to the true top, and the gap of 0.5 eV is HSE06's by our DFT code.", "As the Fermi level rises through the gap, the defect's charge goes from 0 to −1. (0/−1) is shallow: no deeper state of its hole was found, and a hydrogen-like model with a calculated band mass of 0.72 free-electron masses binds it by roughly 0.038 eV. No positive state was found to be stable in the gap.", "Counting from the valence-band top, the study from r²SCAN+rVV10's energies, in the same gap, has (0/−1) shallow, about 0.038 eV from the valence-band top by a hydrogen-like model.", "At a charge of −1, it has 4 In at 2.26 Å, where Ge had 4 In at 2.59 Å.", "In HSE06 some of the charge is in a band at a charge of 0, so that state is left out.", "These further numbers aren't settled. A state at a charge of 0 isn't counted, since some of the charge is in a band. If it is counted, then by HSE06's own states, at 0 and −1, (0/−1) lies 0.16 eV above the valence-band top. The energy of so spread a hole depends on the cell. At its one k-point, the perfect crystal's highest filled level lies 0.10 eV below the valence-band top, and the hole gains up to 0.09 eV by exchange with itself.", "The remaining notes are on the crystal's structure and ground state.", "In r²SCAN+rVV10, a gap as narrow as this crystal's is often half the real one, or less."]}, "run_times": {"this_property": ["Our DFT code, r²SCAN single point, 2 runs (8 atoms): 6 s (36 k-points) and 12 s (200 k-points) on 4 vCPUs (AMD EPYC).", "Our DFT code, r²SCAN single point with band energies, 4 runs (8 atoms): from 7 s (75 k-points, bands at 4 k-points) to 19 s (5×5×5 k-mesh, bands at 70 k-points) on 4 vCPUs, summing to 47 s.", "Our DFT code, HSE06 single point with band energies, 2 runs (8 atoms, 75 k-points): 56 s (bands at 1 k-point) and 68 s (bands at 3 k-points) on 16 vCPUs (AMD EPYC).", "Our DFT code, r²SCAN DFPT permittivity and Born charges with their ground state (8 atoms, 32 k-points): 7.5 min on 4 vCPUs (Intel Xeon 6975P-C).", "Our DFT code, r²SCAN DFPT Γ-point phonons with their ground state (8 atoms, 32 k-points): 12 min on 4 vCPUs (Intel Xeon 6975P-C).", "pydefect, finite-size charge corrections, 7 runs: 2 to 3 s each on 4 vCPUs, summing to 18 s.", "Its runs, timed or not, include those on the perfect crystal, and the semilocal search for the defect's structures."]}}